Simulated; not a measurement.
{"guest": "Mo", "face": "γ-TiAl(110)", "about": "Mo in place of Ti, from the face inwards. That bears on whether it gathers at the face of a growing film of TiAl, or is buried in it. The face was cut from the crystal with a = 2.81, c = 4.06 Å, with Al outermost. Its indices are those of the usual four-atom cell, whose a is √2 times that one. In r²SCAN+rVV10 a thinner clean slab has a lower magnetic state, which isn't used.", "method": "Plane-wave PAW DFT in VASP 6.6.1, with its usual datasets at 450 eV. rev-vdW-DF2 made the structures, from the proposals of the learned potential PET-MAD. RPBE, BEEF-vdW and r²SCAN+rVV10 are single points on those, with all lengths scaled to each one's own lattice. The face is an ideal one, in a small cell with no other defect, and energies are electronic unless they say otherwise. The slab is Al30Ti24, 11.2 Å thick with its lowest 18 atoms held, in a cell of 0.68 nm² by 24.7 Å. Its k-mesh is 3×3 for structures and 4×4 shifted for energies, which are extrapolated from a Gaussian smearing of 0.2 eV, and have a dipole correction. The slab's runs have no spin, and each state was tested for a magnet from one start in rev-vdW-DF2. Against rev-vdW-DF2's, lengths are +1.2% in RPBE, +0.4% in BEEF-vdW, +0.0% in r²SCAN+rVV10. The guest is counted from solid Mo, and the atom that it replaces from solid Ti, which needn't be in equilibrium with this compound.", "search": "One Ti atom was replaced in each of 2 of its planes. At each site, PET-MAD relaxed 32 starts up to 1.5 Å off the site, and DFT the lowest one or two that stayed within 2.4 Å of it and left the other atoms on theirs. Any structure in which whole planes of the film had slid was set aside, even if lower, since these values are for the unfaulted film. The guest may be lower between the atoms, on top of the face, or where a neighbour has filled the site, none of which is sought here, and nor is any barrier.", "known_errors": ["Our check against measurements, mostly quoted ones, had only lone atoms in pure metals, with no halogen and only two on a lattice site. It added the interstitials' zero-point energies. For the deepest H's energy against the enthalpy of solution in the bulk, in 14 cases (H), rev-vdW-DF2 was off by a mean 0.11 eV (24% of their mean size), and by 21% in the changes between them, which met our mark. The first figure is 42% in RPBE, 52% in BEEF-vdW and 23% in r²SCAN+rVV10. For the face's state against the deepest, beside the enthalpy of segregation, in 15 cases (C, S, Si and H), rev-vdW-DF2 was off by a mean 0.29 eV (23% of their mean size), and by 56% in the changes between them, which missed our mark. The first figure is 25% in RPBE, 25% in BEEF-vdW and 30% in r²SCAN+rVV10. Those on a lattice site were off by 0.70 eV (50%) and 0.75 eV (79%), against measurements that we had marked beforehand as weak.", "In random samples, the differences between a case's states and tops moved by a mean 0.01 eV (1% of their mean size) and at most 0.10 eV, in 174 cases, with two more k-points each way in rev-vdW-DF2. Lone atoms' formation energies then moved by a mean 0.01 eV (1% of their mean size) and at most 0.14 eV, in 171 cases. The Bader charges' grid wasn't tested.", "Our DFT code, a second code with its own datasets, differed on the energies between states and tops by a mean 0.02 eV (1% of their mean size) and at most 0.14 eV, in 122 cases, and in r²SCAN+rVV10 by a mean 0.02 eV (1% of their mean size) and at most 0.15 eV, in 122 cases. It didn't repeat the formation energies.", "On lattice sites, a larger slab moved those differences in rev-vdW-DF2 by a mean 0.11 eV (13% of their mean size) and at most 0.53 eV, in 18 cases, and the formation energies by a mean 0.09 eV (5% of their mean size) and at most 0.59 eV, in 20 cases.", "Between the atoms, a larger slab moved those differences in rev-vdW-DF2 by a mean 0.08 eV (4% of their mean size) and at most 0.37 eV, in 9 cases, and the formation energies by a mean 0.05 eV (4% of their mean size) and at most 0.20 eV, in 9 cases.", "With three times the starts, on the same potential, 1 of 119 states and 1 of 15 tops were new or over 0.05 eV lower."], "sites": [{"site_under_the_outermost_atoms_Å": 1.3, "the_guest_lies": "in the site", "formation_energy_eV": {"rev-vdW-DF2": 0.37, "RPBE": 0.31, "BEEF-vdW": 0.31, "r²SCAN+rVV10": 0.36, "range": "0.06 eV, 18% of their mean size", "signs": "agree"}, "energy_over_that_at_4.2_Å_eV": {"rev-vdW-DF2": 0.05, "RPBE": 0.02, "BEEF-vdW": 0.03, "r²SCAN+rVV10": 0.06, "range": "0.04 eV, of values near zero", "signs": "too near zero to tell"}, "in_rev-vdW-DF2": {"move_off_the_site_Å": 0.1, "height_over_the_clean_face's_outermost_atoms_Å": -1.41, "nearest_neighbours_Å": {"Ti": [2.72, 2.78, 2.78], "Al": [2.77, 2.77, 2.77, 2.78, 2.8, 2.8, 2.81, 2.81]}, "bader_charge_e": -1.27, "largest_move_of_a_film_atom_Å": 0.08, "it_and_its_neighbours_Å": "Mo 0.00 0.00 -1.41; Ti 0.00 0.00 -4.13; Al -2.31 0.65 -0.04; Al 2.32 -0.65 -0.04; Al -1.43 -1.94 -0.04; Al 1.43 1.94 -0.04; Ti -0.91 2.63 -1.37; Ti 0.91 -2.63 -1.37; Al -2.38 0.65 -2.74; Al 2.38 -0.65 -2.74; Al -1.47 -1.99 -2.74; Al 1.48 1.99 -2.74"}}, {"site_under_the_outermost_atoms_Å": 4.2, "the_guest_lies": "in the site", "formation_energy_eV": {"rev-vdW-DF2": 0.32, "RPBE": 0.29, "BEEF-vdW": 0.27, "r²SCAN+rVV10": 0.3, "range": "0.05 eV, 17% of their mean size", "signs": "agree"}, "in_rev-vdW-DF2": {"move_off_the_site_Å": 0.01, "height_over_the_clean_face's_outermost_atoms_Å": -4.17, "nearest_neighbours_Å": {"Ti": [2.73, 2.77, 2.77, 2.78], "Al": [2.82, 2.82, 2.82, 2.82, 2.82, 2.82, 2.83, 2.83]}, "bader_charge_e": -1.16, "largest_move_of_a_film_atom_Å": 0.07, "it_and_its_neighbours_Å": "Mo 0.00 0.00 -4.17; Ti 0.00 0.00 -6.90; Ti 0.91 -2.62 -4.18; Ti -0.91 2.62 -4.18; Ti 0.00 0.00 -1.39; Al -2.37 0.64 -5.55; Al 2.37 -0.65 -5.55; Al 2.37 -0.65 -2.78; Al 1.47 1.98 -5.55; Al -2.37 0.65 -2.78; Al -1.47 -1.98 -5.55; Al -1.47 -1.98 -2.78; Al 1.47 1.98 -2.78"}}], "run_times": ["rev-vdW-DF2 single points on a crystal at several volumes in VASP, 3 runs (1 to 2 atoms): 267 to 539 s each on 16 vCPUs (AMD EPYC, Intel Xeon).", "RPBE single points on a crystal at several volumes in VASP, 3 runs (1 to 2 atoms): 25 to 63 s each on 16 vCPUs (AMD EPYC).", "BEEF-vdW single points on a crystal at several volumes in VASP, 3 runs (1 to 2 atoms): 256 to 542 s each on 16 vCPUs (AMD EPYC, Intel Xeon).", "r²SCAN+rVV10 single points on a crystal at several volumes in VASP, 3 runs (1 to 2 atoms): 94 to 160 s each on 16 vCPUs (AMD EPYC).", "a search with the learned potential PET-MAD, 3 runs (54 atoms): 42 to 63 s each on 16 vCPUs (AMD EPYC).", "rev-vdW-DF2 relaxation of a slab in VASP, with the learned potential PET-MAD choosing the steps, 4 runs (54 atoms): 562 to 976 s each on 16 vCPUs (AMD EPYC, Intel Xeon).", "rev-vdW-DF2 single point on a slab in VASP, with Bader's charges by critic2, 3 runs (54 atoms): 579 to 651 s each on 16 vCPUs (AMD EPYC, Intel Xeon).", "RPBE, BEEF-vdW and r²SCAN+rVV10 single points on a slab in VASP, 3 runs (54 atoms): 1,561 to 3,655 s each on 16 vCPUs (AMD EPYC).", "rev-vdW-DF2 test for spin in VASP, 3 runs (54 atoms): 1,442 to 2,197 s each on 16 vCPUs (AMD EPYC)."]}